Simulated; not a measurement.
{"formula": "Zr5TaN6", "space_group": "C2/m", "property": "electric field gradients and quadrupole couplings", "method": {"name": "r²SCAN", "program": "dft", "known_error": "In our tests on 74 crystals, 83 quadrupole couplings of various elements lay typically 10% from the measured ones, and within 25% four times in five, though small ones can be far off."}, "notes": ["The gradients are for atoms at rest. Vzz is the tensor's principal value of largest size. A coupling is the size of eQVzz/h, for the isotope's tabulated quadrupole moment Q (Stone, IAEA, INDC(NDS)-0833, 2021). A site's number counts its element's sites in the structure's order.", "Spin–orbit coupling is left out, which can move the gradients at and beside Ta. In our tests it moved some heavy elements' by next to nothing, and Bi's in Bi₂Se₃ by over half."], "caution": "Some of these results are doubtful; see the notes after them.", "values": {"sites": {"Zr1": {"Vzz_1e21_V_per_m2": 2.73, "asymmetry": 0.12, "isotope": "91Zr", "quadrupole_coupling_size_MHz": 11.6, "highest_NQR_line_MHz": 3.48}, "Zr2": {"Vzz_1e21_V_per_m2": -1.39, "asymmetry": 0.01, "isotope": "91Zr", "quadrupole_coupling_size_MHz": 5.91, "highest_NQR_line_MHz": 1.77}, "Zr3": {"Vzz_1e21_V_per_m2": 0.28, "asymmetry": 0.97, "isotope": "91Zr", "quadrupole_coupling_size_MHz": 1.21, "highest_NQR_line_MHz": 0.321}, "Ta": {"Vzz_1e21_V_per_m2": 1.21, "asymmetry": 0.2, "isotope": "181Ta", "quadrupole_coupling_size_MHz": 93.0, "highest_NQR_line_MHz": 19.8}, "N1": {"Vzz_1e21_V_per_m2": 1.0, "asymmetry": 0.03, "Vzz_axis": "along its bonds to Ta and Zr", "isotope": "14N", "quadrupole_coupling_size_MHz": 0.493, "highest_NQR_line_MHz": 0.373}, "N2": {"Vzz_1e21_V_per_m2": 0.9, "asymmetry": 0.1, "Vzz_axis": "along its bonds to Ta and Zr", "isotope": "14N", "quadrupole_coupling_size_MHz": 0.443, "highest_NQR_line_MHz": 0.344}}}, "structure": {"cell": {"a": 5.569, "b": 9.656, "c": 5.575, "beta": 109.5}, "sites": [["Zr", "2a", 0, 0, 0], ["Zr", "4g", 0, 0.3333, 0], ["Zr", "4h", 0, 0.1659, 0.5], ["Ta", "2d", 0, 0.5, 0.5], ["N", "4i", 0.2548, 0, 0.7477], ["N", "8j", 0.2453, 0.3358, 0.7444]], "relaxed_in": "r²SCAN", "starting_structure": "a calculated one from the Alexandria database"}, "ground_state": {"method": "r²SCAN", "program": "dft", "energy_above_hull_meV_per_atom": 72, "magnetic_order": "none"}, "notes_on_the_results": {"notes": ["By Löwdin's projections, N1's p orbital along the axis of Vzz holds 1.41 electrons, and the two across it 1.43 each on average; N2's p orbital along the axis of Vzz holds 1.41 electrons, and the two across it 1.43 each on average. These counts move charge from anions to cations, so they compare only between sites with like neighbours, and to about 0.03 electron. In our tests an imbalance of under 0.2 electron followed the gradient poorly.", "At Zr1, Zr2, Zr3 and Ta, a coarser mesh of k-points may change the gradient by up to a quarter, or by 0.04 × 10²¹ V/m² where it is small.", "Where the asymmetry is near 1, Vzz's sign and axis say little."]}, "run_times": {"this_property": ["r²SCAN single point with electric field gradients, 2 runs (12 atoms): 9 s (600 k-points) and 19 s (1,440 k-points) on 16 vCPUs (AMD EPYC).", "r²SCAN single point (12 atoms, 600 k-points): 14 s on 16 vCPUs (AMD EPYC).", "Together these used 11 vCPU-minutes."]}}